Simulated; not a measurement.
{"film": "amorphous In–Zn oxide (In:Zn = 1:1)", "defect": "one added H", "method": "Plane-wave PAW DFT in VASP 6.6.1, with the potentials In_d, Ga_d_GW, Zn, O and H, at 450 eV, in a periodic amorphous cell of about 72 metal atoms, made self-consistent at the one k-point (¼, ¼, ¼). Each run begins with a rough one in PBEsol, which in a charged cell gives a BRMIX warning, as it starts from neutral atoms. Every run is a single point at a structure that r²SCAN relaxed in our DFT code, in a cell that a learned potential had quenched. A defect's structure is a minimum from a search about one site. It needn't be the lowest there, nor its charge the stable one. The cell has one defect for about 100 O, and a uniform background cancels any charge. Its O are matched to the perfect film's by the least movement, which also names any vacant site, and a distance from the defect is from the nearest of that site and its H. r²SCAN and LAK are meta-GGAs, and HSE06 is a screened hybrid. A shift is a core electron's binding energy, as XPS sees it, less its element's mean in the perfect cell. An initial-state shift has no hole, and is that of the depth of r²SCAN's 1s level, for the metals too. A shift with the hole comes from the cost in total energy of taking an electron from one atom's O 1s, In 3d, Ga 2p or Zn 2p shell and out of the cell, while the valence electrons relax, without spin, and the atoms and the other core electrons are held. That cost less the 1s level's depth is set against its mean over eight O, or two atoms of that metal, drawn at random from the perfect cell, and the difference is added to the initial-state shift. A defect's cell is aligned with the perfect one on the levels of the half of the atoms that lie furthest from the defect. The atoms described are any hydroxyl's O, the nearest metal to any H on metal and, where electrons are trapped, the nearby metal or pair of metals whose spheres gain most s electrons in r²SCAN. Beside an H, those must also match the metals that hold the electrons in our DFT code. If that leaves no O or no metal, the most changed one is added, which is that within 4 Å whose 1s level the defect moves most, up or down. In, Ga and Zn count as bonded to O within 2.65, 2.35 and 2.5 Å, and to H within 2.45, 2.2 and 2.25, and H to O within 1.3.", "film's_making": "The film is modelled by 7 cubic, periodic and stoichiometric cells of 162 atoms, with no surface and no hydrogen of their own. A learned potential cooled each from a melt, at 10 K/ps from 1,900 to 700 K, at no pressure. 5 more of this film's cells were dropped for beginning to crystallise. r²SCAN relaxed the cells to zero pressure, though a cube keeps a shear stress of about 1 GPa, and aged them: it put a vacancy (neutral, and +2) or a proton at each O, or a hydride beside each metal atom, relaxed, undid that and relaxed again, and kept any form that was over 0.04 eV lower with no O–O or metal–metal bond. A wider search can still find lower ones. A sputtered or ALD film isn't made so, and its structure may differ.", "known_errors": "An initial-state shift can have the wrong sign beside a defect: in our first 450 or so defects, r²SCAN's hole added 0.4 to 1.0 eV at a hydroxyl, and took 0.3 to 1.0 eV from a metal with trapped electrons, 0.2 ± 0.1 from a hydride's metal and 0.1 ± 0.2 from an O beside a vacancy. Beside a charged defect that was alone, with no free carriers, the shifts would be roughly 0.2 eV higher for each positive charge and lower for each negative one, which can be 100% of them, and that isn't added. The few drawn atoms leave the zero of the shifts with a hole unsure by about 0.04 eV, or 8% of a shift of 0.5 eV. In five defects' cells, a cutoff of 600 eV or four k-points moved r²SCAN's shifts by at most 0.01 eV, or 2% of their mean size. Between gases, such shifts were within about 5% of those of PySCF with all electrons, though each metal had only two or three gases. No larger cell was tried, and no second code has repeated a film.", "lab_check": "Against hydroxyls' measured O 1s shifts in eight crystalline hydroxides and oxyhydroxides, r²SCAN's were 14% (0.16 eV) off on average, mostly too small, which passes our bar of 25%. LAK's and HSE06's were 12% off. In amorphous InGaZnO₄, ZnGa₂O₄ and ZnAl₂O₄, seven separations of O 1s from a metal's line, less the same in that metal's own oxide, were 92% (0.23 eV) off in r²SCAN, which misses that bar, though the sources themselves scatter by 0.1 to 0.3 eV. The shifts of metal–metal bonds in GaSe and InSe had the right sign and were 33% too small, but are too few for a test. No shift at a vacancy or a hydride was checked.", "series": "XPS shifts: added H atoms in amorphous In–Zn oxide (In:Zn = 1:1)", "cell": {"name": "cell 1, site 87", "atoms_with_no_defect": "In36 Zn36 O90", "side_Å": 12.82, "film's_density_g/cm³": 6.32}, "charge": "+1", "hydrogen_is": "a hydroxyl", "atoms_within_4_Å_of_the_defect_or_described_below,_by_their_numbers_in_this_cell,_xyz_in_Å": "H 162: 0.00 0.00 0.00; O 84: 0.45 -0.44 -0.74; O 109: -0.48 1.41 1.81; Zn 63: -1.17 -1.16 -1.82; Zn 56: -0.33 2.58 0.23; Zn 50: 1.30 0.89 -2.09; Zn 66: 2.29 -1.34 0.13; O 73: -1.26 1.99 -1.31; Zn 67: 1.11 0.39 2.44; O 87: -1.77 -1.26 1.68; Zn 69: -2.29 0.58 1.87; O 86: 2.71 0.09 1.42; O 80: -2.22 -2.44 -0.87; O 81: 1.59 3.04 0.03; O 88: 3.11 1.13 -1.31; O 126: 1.07 -1.44 3.11; O 150: -3.63 0.40 0.29; O 77: 0.00 -2.74 -2.45; Zn 51: 0.32 -3.60 -0.77; In 25: -0.65 -2.59 2.68; O 103: 0.52 -3.62 1.10; O 158: 1.07 -0.22 -3.68; O 111: 3.05 -1.82 -1.59; Zn 52: 1.72 -1.90 -2.99", "about_this_form": ["This form is a minimum in r²SCAN, but not in HSE06. Relaxing it in HSE06 in our DFT code led to another structure, with a move of 0.7 Å and a formation energy about 0.1 eV lower. All values here, HSE06's included, are at r²SCAN's structure.", "The film doesn't go back once this defect is undone, so its changes include a lasting rearrangement."], "atoms": [{"line": "O 1s of atom 84", "is": "a hydroxyl's O", "neighbours_(and_how_many_O_each_metal_has)": "Zn at 2.08 Å (4 O), Zn at 2.08 Å (4 O), Zn at 2.23 Å (4 O); H at 0.971 Å", "from_the_defect_Å": 0.97, "in_the_perfect_film": "Zn at 1.93 Å (4 O), Zn at 1.94 Å (4 O), Zn at 1.97 Å (4 O)", "moved_from_there_Å": 0.21, "initial-state_shift_in_r²SCAN_eV": 1.28, "of_which_the_change_from_the_perfect_film_eV": 1.63, "shift_with_the_hole_eV": {"r²SCAN": 2.0, "LAK": 2.15, "HSE06": 2.04}}, {"line": "Zn 2p of atom 63", "is": "the most changed metal within 4 Å", "neighbours": "O at 1.91, 1.97, 2.07 and 2.08 Å; nearest metal Zn at 2.89 Å", "from_the_defect_Å": 2.45, "in_the_perfect_film": "O at 1.93, 1.93, 2.02 and 2.10 Å; nearest metal Zn at 2.85 Å", "moved_from_there_Å": 0.32, "initial-state_shift_in_r²SCAN_eV": 0.13, "of_which_the_change_from_the_perfect_film_eV": 0.32, "shift_with_the_hole_eV": {"r²SCAN": 0.21, "LAK": 0.22, "HSE06": 0.24}}], "other_atoms_within_4_Å": {"columns": "the atom (and its neighbours), its distance from the defect in Å, its initial-state shift in r²SCAN, and the change in that from the perfect film, in eV", "rows": ["O 109 (Zn4) 2.34 0.48 0.09", "Zn 56 (4 O) 2.62 -0.24 -0.09", "Zn 50 (4 O) 2.62 0.42 0.23", "Zn 66 (4 O) 2.66 0.48 0.26", "O 73 (InZn2, was InZn3) 2.70 -0.10 -0.17", "Zn 67 (4 O) 2.71 0.18 0.13", "O 87 (In2Zn) 2.74 -0.57 0.13", "Zn 69 (4 O) 3.01 -0.09 0.30", "O 86 (InZn3) 3.06 0.46 0.19", "O 80 (In2Zn) 3.42 -0.36 0.04", "O 81 (In3Zn) 3.43 -0.05 -0.01", "O 88 (In3Zn) 3.56 -0.20 -0.09", "O 126 (In3Zn) 3.58 0.13 0.03", "O 150 (In3Zn) 3.67 0.16 0.14", "O 77 (Zn4) 3.68 0.10 0.17", "Zn 51 (4 O) 3.70 0.14 -0.03", "In 25 (5 O) 3.78 -0.20 0.05", "O 103 (In2Zn2) 3.82 -0.18 -0.03", "O 158 (Zn4) 3.84 0.47 0.19", "O 111 (In2Zn2) 3.89 0.11 -0.04", "Zn 52 (4 O) 3.94 -0.09 -0.01"]}, "initial-state_shifts_in_r²SCAN_of_the_cell's_89_O_other_than_a_hydroxyl's": {"mean_change_from_the_perfect_film_of_the_13_within_4_Å_eV": 0.05, "greatest_eV": {"here": 0.49, "at_the_same_sites_in_the_perfect_film": 0.59}, "number_over_+0.8_eV": {"here": 0, "at_the_same_sites_in_the_perfect_film": 0}}, "rough_addition_to_the_shifts_beside_the_defect_if_it_were_alone,_with_no_background_or_free_carriers,_as_a_point_charge_in_the_film's_calculated_static_permittivity_eV": 0.18, "mean_seconds_for_one_hole_on_16_vCPUs,_with_the_last_two_starting_from_r²SCAN's_orbitals": {"the start in PBEsol": 228, "r²SCAN": 570, "LAK": 610, "HSE06": 2246}, "run_times": ["r²SCAN ground state, with core levels and field gradients, in VASP, 2 runs (162 to 163 atoms): 546 to 769 s each on 16 vCPUs (AMD EPYC, Intel Xeon).", "single points with a core hole in r²SCAN, then LAK, then HSE06, in VASP, 2 runs (163 atoms): 2,886 to 4,427 s each on 16 vCPUs (AMD EPYC, Intel Xeon).", "LAK ground state, with core levels and field gradients, in VASP (163 atoms): 1,183 s on 16 vCPUs (AMD EPYC).", "HSE06 ground state, with core levels and field gradients, in VASP (163 atoms): 2,513 s on 16 vCPUs (AMD EPYC)."]}